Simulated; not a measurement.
{"formula": "Sc4PdPt2Ag", "space_group": "R-3m", "property": "optical response and colour of a metal", "method": {"name": "r²SCAN", "program": "dft", "known_error": "In our tests on 21 metals, its reflectance near 633 nm missed the measured one by 4 percentage points in the median, but by 19 to 28 in copper, TiN and AuAl₂, and in an earlier test by 38 in VN."}, "notes": ["The spectrum is that of independent particles, without local fields or spin–orbit coupling. The free electrons' damping isn't calculated, but taken as 0.1 eV. The transitions between bands are smeared by 0.1 eV, and their lifetimes, which would smooth peaks and dips, are left out.", "A reflectance is a flat surface's at normal incidence, and the colour is that of its mirror reflection in daylight. They and ε are means over polarisations. The film is free-standing and has that mean ε, and the sunlight is AM1.5G. The sphere is far smaller than the wavelength, and a value for a range is a mean over photon energy. The dip is the lowest clear local minimum from 390 to 750 nm, and its place is only rough.", "The lowest plasmon is taken as the first energy at which ε₁ rises through zero with an ε₂ under 2, or under 5 if that zero is sharp. The strongest peak of energy loss can lie far higher. Over 8 eV ε₁ often grazes zero, so the plasmon can be many eV wide, and another zero could have counted. Its energy hasn't been tested against measurement."], "values": {"unscreened_plasma_energy_of_free_electrons_eV": 5.04, "least_unscreened_plasma_energy_over_polarisations_eV": 4.82, "polarisation_of_plasmon_and_onset": "none, as they are those of the mean ε", "lowest_plasmon_eV": 11.46, "interband_onset_eV": null, "reflectance_percent": {"450 nm": 21, "550 nm": 40, "633 nm": 52, "650 nm": 54}, "permittivity_at_633_nm": {"ε1": -4.0, "ε2": 6.8}, "dip_in_reflectance": {"wavelength_nm": 450, "reflectance_percent": 21}, "interband_ε2": {"0.5 eV": 86, "0.75 eV": 39, "1 eV": 15, "1.25 eV": 7.4, "1.5 eV": 6.2, "2 eV": 6.4, "3 eV": 4.6, "5 eV": 12}, "plasmonic_quality_−ε1/ε2_at_633_nm": 0.59, "colour_CIELAB": {"L*": 70, "a*": 5, "b*": 26, "C*": 26}, "sunlight_absorbed_by_an_opaque_piece_percent": 39, "daylight_through_a_10_nm_film_percent": 56, "width_of_hyperbolic_range_eV": 0.0, "absorption_of_a_small_sphere_in_water_um2_per_um3": {"400 to 700 nm": 29, "700 to 1350 nm": 7.6}, "mean_interband_ε2_from_800_to_2500_nm": 26}, "structure": {"cell": {"a": 4.683, "c": 22.958}, "sites": [["Sc", "6c", 0, 0, 0.1227], ["Sc", "6c", 0, 0, 0.373], ["Pd", "3a", 0, 0, 0], ["Pt", "6c", 0, 0, 0.2498], ["Ag", "3b", 0, 0, 0.5]], "relaxed_in": "r²SCAN", "starting_structure": "a calculated one from the Alexandria database"}, "ground_state": {"method": "r²SCAN", "program": "dft", "energy_above_hull_meV_per_atom": 7, "magnetic_order": "none"}, "notes_on_the_results": {"notes": ["The free electrons' plasma energy is 5.04 eV (5.1 across c and 4.8 along c). The mean ε₁ first rises through zero at 2.43 eV, but with an ε₂ of 5.2 that is too damped to count as a plasmon. The lowest zero that is sharp, or has little loss, is the plasmon at 11.46 eV.", "Up to 8 eV, the mean ε₂ of the transitions between bands has a local peak of 13 at 4.7 eV. It is already over 1 at 0.3 eV, the lowest energy that is looked at, so no onset is given. A clear window, in which it stays under 1 just above the plasmon, is looked for only where the plasmon lies under 5 eV.", "Between 0.5 and 5 eV, a small sphere of it in water absorbs with its most prominent peak at 2.27 eV, where its cross-section for each volume is 39 μm² per μm³ and ε is −1.7 + 5.4i for the polarisation that absorbs most. The sphere's plasmon needs ε₁ near −3.5 and a small ε₂.", "From 5.01 eV to 5.20 eV, ε₁ is negative for one polarisation and positive for another. But to count as hyperbolic it has to be larger in size than ε₂ in both, and no such range is 0.05 eV wide. Within that stretch it comes nearest at 5.12 eV, where ε is 0.89 + 12i across c and −0.79 + 12i along c."]}, "run_times": {"this_property": ["r²SCAN single point with independent-particle optics (8 atoms, 500 k-points, 138 bands, k·p interpolation between the k-points): 95 s on 4 vCPUs (AMD EPYC)."]}}